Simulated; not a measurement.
{"series": "dissociative adsorption, as the cover of the other sites changes (reaction: NH₃(g) → NH₂* + H*; crystal: Si; face: (001)-2×1; at neighbouring atoms of two dimers in one row (bare Si and bare Si))", "what_changes": "the cover of the other sites", "about": "These values are gathered from the members' own records, and the series may have further members that aren't given here. A pair of members is compared in the methods that have both. The methods disagree on it if two put it in opposite orders, each by more than any stated margin, and it's otherwise too close to tell if one is within that margin. Signs are counted likewise. A percentage is null where the mean size is within the margin. Agreement between methods doesn't show that they're right.", "quantities": [{"quantity": "the barrier from the lowest earlier minimum on the surface to the saddle, in eV", "methods_and_checks": ["Plane-wave PAW DFT on slabs in the DFT code, with no zero-point terms. A learned potential proposed the structures, r²SCAN+rVV10 converged them, and any other method is a single point on those. This sort of step missed our check against measurements. Against 3 measured activation energies of hydrides' and HCl's sticking on Si(001) and Ge(001), with zero-point terms added and the lowest of our mechanisms for each, r²SCAN+rVV10 was off by 0.33 eV on average (98% of their mean size), and too low in each. On the same structures the error was 0.26 eV (77%) in HSE06-D3(BJ), 0.21 eV (62%) in rev-vdW-DF2, 0.19 eV (57%) in RPBE. An apparent activation energy of sticking is only a rough measure of the saddle's energy from the gas. RPBE has no dispersion term, so can put a state that dispersion binds, as it does a large adsorbed molecule, far too high. The methods' agreement is therefore also counted without it."], "members": [{"member": "H", "r²SCAN+rVV10": 0.39, "HSE06-D3(BJ)": 0.5, "rev-vdW-DF2": 0.39, "RPBE": 0.42, "ωB97M-V": 0.62}, {"member": "none", "note": "Its own record lists a doubt.", "r²SCAN+rVV10": 0.88, "HSE06-D3(BJ)": 1.05, "rev-vdW-DF2": 0.82, "RPBE": 0.89}], "agreement": {"margin": 0.03, "all methods but RPBE": {"on_each_member's_sign": {"agree": 2, "disagree": 0}, "on_each_pair's_order": {"agree": 1, "disagree": 0}}, "all methods": {"on_each_member's_sign": {"agree": 2, "disagree": 0}, "on_each_pair's_order": {"agree": 1, "disagree": 0}}, "HSE06-D3(BJ) against r²SCAN+rVV10": {"on_each_member's_sign": {"agree": 2, "disagree": 0}, "on_each_pair's_order": {"agree": 1, "disagree": 0}, "mean_difference": 0.14, "mean_absolute_difference_as_percent_of_the_mean_size": 22.0, "mean_absolute_difference_in_changes_between_members_as_percent_of_their_mean_size": 12.2}, "rev-vdW-DF2 against r²SCAN+rVV10": {"on_each_member's_sign": {"agree": 2, "disagree": 0}, "on_each_pair's_order": {"agree": 1, "disagree": 0}, "mean_difference": -0.03, "mean_absolute_difference_as_percent_of_the_mean_size": 4.7, "mean_absolute_difference_in_changes_between_members_as_percent_of_their_mean_size": 12.2}, "RPBE against r²SCAN+rVV10": {"on_each_member's_sign": {"agree": 2, "disagree": 0}, "on_each_pair's_order": {"agree": 1, "disagree": 0}, "mean_difference": 0.02, "mean_absolute_difference_as_percent_of_the_mean_size": 3.1, "mean_absolute_difference_in_changes_between_members_as_percent_of_their_mean_size": 4.1}}}, {"quantity": "the largest rise on the whole way from the reactants to the products, any desorption included, in eV", "methods_and_checks": ["Plane-wave PAW DFT on slabs in the DFT code, with no zero-point terms. A learned potential proposed the structures, r²SCAN+rVV10 converged them, and any other method is a single point on those. This sort of step missed our check against measurements. Against 3 measured activation energies of hydrides' and HCl's sticking on Si(001) and Ge(001), with zero-point terms added and the lowest of our mechanisms for each, r²SCAN+rVV10 was off by 0.33 eV on average (98% of their mean size), and too low in each. On the same structures the error was 0.26 eV (77%) in HSE06-D3(BJ), 0.21 eV (62%) in rev-vdW-DF2, 0.19 eV (57%) in RPBE. An apparent activation energy of sticking is only a rough measure of the saddle's energy from the gas. RPBE has no dispersion term, so can put a state that dispersion binds, as it does a large adsorbed molecule, far too high. The methods' agreement is therefore also counted without it."], "members": [{"member": "H", "r²SCAN+rVV10": 0.39, "HSE06-D3(BJ)": 0.5, "rev-vdW-DF2": 0.39, "RPBE": 0.42, "ωB97M-V": 0.62}, {"member": "none", "note": "Its own record lists a doubt.", "r²SCAN+rVV10": 0.88, "HSE06-D3(BJ)": 1.05, "rev-vdW-DF2": 0.82, "RPBE": 0.89}], "agreement": {"margin": 0.03, "all methods but RPBE": {"on_each_member's_sign": {"agree": 2, "disagree": 0}, "on_each_pair's_order": {"agree": 1, "disagree": 0}}, "all methods": {"on_each_member's_sign": {"agree": 2, "disagree": 0}, "on_each_pair's_order": {"agree": 1, "disagree": 0}}, "HSE06-D3(BJ) against r²SCAN+rVV10": {"on_each_member's_sign": {"agree": 2, "disagree": 0}, "on_each_pair's_order": {"agree": 1, "disagree": 0}, "mean_difference": 0.14, "mean_absolute_difference_as_percent_of_the_mean_size": 22.0, "mean_absolute_difference_in_changes_between_members_as_percent_of_their_mean_size": 12.2}, "rev-vdW-DF2 against r²SCAN+rVV10": {"on_each_member's_sign": {"agree": 2, "disagree": 0}, "on_each_pair's_order": {"agree": 1, "disagree": 0}, "mean_difference": -0.03, "mean_absolute_difference_as_percent_of_the_mean_size": 4.7, "mean_absolute_difference_in_changes_between_members_as_percent_of_their_mean_size": 12.2}, "RPBE against r²SCAN+rVV10": {"on_each_member's_sign": {"agree": 2, "disagree": 0}, "on_each_pair's_order": {"agree": 1, "disagree": 0}, "mean_difference": 0.02, "mean_absolute_difference_as_percent_of_the_mean_size": 3.1, "mean_absolute_difference_in_changes_between_members_as_percent_of_their_mean_size": 4.1}}}, {"quantity": "the saddle's energy from the gas, in eV", "methods_and_checks": ["Plane-wave PAW DFT on slabs in the DFT code, with no zero-point terms. A learned potential proposed the structures, r²SCAN+rVV10 converged them, and any other method is a single point on those. This sort of step missed our check against measurements. Against 3 measured activation energies of hydrides' and HCl's sticking on Si(001) and Ge(001), with zero-point terms added and the lowest of our mechanisms for each, r²SCAN+rVV10 was off by 0.33 eV on average (98% of their mean size), and too low in each. On the same structures the error was 0.26 eV (77%) in HSE06-D3(BJ), 0.21 eV (62%) in rev-vdW-DF2, 0.19 eV (57%) in RPBE. An apparent activation energy of sticking is only a rough measure of the saddle's energy from the gas. RPBE has no dispersion term, so can put a state that dispersion binds, as it does a large adsorbed molecule, far too high. The methods' agreement is therefore also counted without it."], "members": [{"member": "H", "r²SCAN+rVV10": -0.94, "HSE06-D3(BJ)": -0.89, "rev-vdW-DF2": -1.02, "RPBE": -0.59, "ωB97M-V": -1.03}, {"member": "none", "note": "Its own record lists a doubt.", "r²SCAN+rVV10": -0.77, "HSE06-D3(BJ)": -0.61, "rev-vdW-DF2": -0.65, "RPBE": -0.2}], "agreement": {"margin": 0.03, "all methods but RPBE": {"on_each_member's_sign": {"agree": 2, "disagree": 0}, "on_each_pair's_order": {"agree": 1, "disagree": 0}}, "all methods": {"on_each_member's_sign": {"agree": 2, "disagree": 0}, "on_each_pair's_order": {"agree": 1, "disagree": 0}}, "HSE06-D3(BJ) against r²SCAN+rVV10": {"on_each_member's_sign": {"agree": 2, "disagree": 0}, "on_each_pair's_order": {"agree": 1, "disagree": 0}, "mean_difference": 0.105, "mean_absolute_difference_as_percent_of_the_mean_size": 12.3, "mean_absolute_difference_in_changes_between_members_as_percent_of_their_mean_size": 64.7}, "rev-vdW-DF2 against r²SCAN+rVV10": {"on_each_member's_sign": {"agree": 2, "disagree": 0}, "on_each_pair's_order": {"agree": 1, "disagree": 0}, "mean_difference": 0.02, "mean_absolute_difference_as_percent_of_the_mean_size": 11.7, "mean_absolute_difference_in_changes_between_members_as_percent_of_their_mean_size": 117.6}, "RPBE against r²SCAN+rVV10": {"on_each_member's_sign": {"agree": 2, "disagree": 0}, "on_each_pair's_order": {"agree": 1, "disagree": 0}, "mean_difference": 0.46, "mean_absolute_difference_as_percent_of_the_mean_size": 53.8, "mean_absolute_difference_in_changes_between_members_as_percent_of_their_mean_size": 129.4}}}, {"quantity": "the adsorption energy, in eV", "methods_and_checks": ["Plane-wave PAW DFT on slabs in the DFT code, with no zero-point terms. A learned potential proposed the structures, r²SCAN+rVV10 converged them, and any other method is a single point on those. This sort of step missed our check against measurements. Against 3 measured activation energies of hydrides' and HCl's sticking on Si(001) and Ge(001), with zero-point terms added and the lowest of our mechanisms for each, r²SCAN+rVV10 was off by 0.33 eV on average (98% of their mean size), and too low in each. On the same structures the error was 0.26 eV (77%) in HSE06-D3(BJ), 0.21 eV (62%) in rev-vdW-DF2, 0.19 eV (57%) in RPBE. An apparent activation energy of sticking is only a rough measure of the saddle's energy from the gas. RPBE has no dispersion term, so can put a state that dispersion binds, as it does a large adsorbed molecule, far too high. The methods' agreement is therefore also counted without it."], "members": [{"member": "H", "r²SCAN+rVV10": -1.33, "HSE06-D3(BJ)": -1.39, "rev-vdW-DF2": -1.41, "RPBE": -1.01, "ωB97M-V": -1.65}, {"member": "none", "note": "Its own record lists a doubt.", "r²SCAN+rVV10": -1.66, "HSE06-D3(BJ)": -1.65, "rev-vdW-DF2": -1.47, "RPBE": -1.09}], "agreement": {"margin": 0.03, "all methods but RPBE": {"on_each_member's_sign": {"agree": 2, "disagree": 0}, "on_each_pair's_order": {"agree": 1, "disagree": 0}}, "all methods": {"on_each_member's_sign": {"agree": 2, "disagree": 0}, "on_each_pair's_order": {"agree": 1, "disagree": 0}}, "HSE06-D3(BJ) against r²SCAN+rVV10": {"on_each_member's_sign": {"agree": 2, "disagree": 0}, "on_each_pair's_order": {"agree": 1, "disagree": 0}, "mean_difference": -0.025, "mean_absolute_difference_as_percent_of_the_mean_size": 2.3, "mean_absolute_difference_in_changes_between_members_as_percent_of_their_mean_size": 21.2}, "rev-vdW-DF2 against r²SCAN+rVV10": {"on_each_member's_sign": {"agree": 2, "disagree": 0}, "on_each_pair's_order": {"agree": 1, "disagree": 0}, "mean_difference": 0.055, "mean_absolute_difference_as_percent_of_the_mean_size": 9.0, "mean_absolute_difference_in_changes_between_members_as_percent_of_their_mean_size": 81.8}, "RPBE against r²SCAN+rVV10": {"on_each_member's_sign": {"agree": 2, "disagree": 0}, "on_each_pair's_order": {"agree": 1, "disagree": 0}, "mean_difference": 0.445, "mean_absolute_difference_as_percent_of_the_mean_size": 29.8, "mean_absolute_difference_in_changes_between_members_as_percent_of_their_mean_size": 75.8}}}, {"quantity": "the reaction energy, in eV", "methods_and_checks": ["Plane-wave PAW DFT on slabs in the DFT code, with no zero-point terms. A learned potential proposed the structures, r²SCAN+rVV10 converged them, and any other method is a single point on those. This sort of step missed our check against measurements. Against 3 measured activation energies of hydrides' and HCl's sticking on Si(001) and Ge(001), with zero-point terms added and the lowest of our mechanisms for each, r²SCAN+rVV10 was off by 0.33 eV on average (98% of their mean size), and too low in each. On the same structures the error was 0.26 eV (77%) in HSE06-D3(BJ), 0.21 eV (62%) in rev-vdW-DF2, 0.19 eV (57%) in RPBE. An apparent activation energy of sticking is only a rough measure of the saddle's energy from the gas. RPBE has no dispersion term, so can put a state that dispersion binds, as it does a large adsorbed molecule, far too high. The methods' agreement is therefore also counted without it."], "members": [{"member": "H", "r²SCAN+rVV10": -2.51, "HSE06-D3(BJ)": -2.47, "rev-vdW-DF2": -2.46, "RPBE": -2.08, "ωB97M-V": -2.88}, {"member": "none", "note": "Its own record lists a doubt.", "r²SCAN+rVV10": -2.2, "HSE06-D3(BJ)": -2.03, "rev-vdW-DF2": -1.75, "RPBE": -1.38}], "agreement": {"margin": 0.03, "all methods but RPBE": {"on_each_member's_sign": {"agree": 2, "disagree": 0}, "on_each_pair's_order": {"agree": 1, "disagree": 0}}, "all methods": {"on_each_member's_sign": {"agree": 2, "disagree": 0}, "on_each_pair's_order": {"agree": 1, "disagree": 0}}, "HSE06-D3(BJ) against r²SCAN+rVV10": {"on_each_member's_sign": {"agree": 2, "disagree": 0}, "on_each_pair's_order": {"agree": 1, "disagree": 0}, "mean_difference": 0.105, "mean_absolute_difference_as_percent_of_the_mean_size": 4.5, "mean_absolute_difference_in_changes_between_members_as_percent_of_their_mean_size": 41.9}, "rev-vdW-DF2 against r²SCAN+rVV10": {"on_each_member's_sign": {"agree": 2, "disagree": 0}, "on_each_pair's_order": {"agree": 1, "disagree": 0}, "mean_difference": 0.25, "mean_absolute_difference_as_percent_of_the_mean_size": 10.6, "mean_absolute_difference_in_changes_between_members_as_percent_of_their_mean_size": 129.0}, "RPBE against r²SCAN+rVV10": {"on_each_member's_sign": {"agree": 2, "disagree": 0}, "on_each_pair's_order": {"agree": 1, "disagree": 0}, "mean_difference": 0.625, "mean_absolute_difference_as_percent_of_the_mean_size": 26.5, "mean_absolute_difference_in_changes_between_members_as_percent_of_their_mean_size": 125.8}}}]}